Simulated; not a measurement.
{"formula": "Tl3SbS3", "space_group": "R3m", "property": "point defect", "of": {"defect": "F on S's site"}, "method": {"name": "r²SCAN+rVV10 supercell at one k-point, searched from several starting structures in PBEsol, corrected for its size, and set against HSE06's band edges", "program": "VASP 6.6.1, with our DFT code for the band edges and the permittivity, and pydefect 0.10.1 for the correction"}, "notes": ["Charges from +3 to −1 were calculated, in a supercell of 56 atoms whose images lie 12.1 Å apart. There, at one mean-value k-point, away from Γ, VASP relaxed 17 defect structures with PBEsol, and then, with r²SCAN+rVV10, the best at each charge that the defect held. A relaxation stops, often at its first step in the second functional, once it is predicted to gain under 4 meV more in the first or 8 meV in the second, and that gain is counted. One that runs out of steps may have up to 50 meV left. The size correction (after Kumagai and Oba) uses a static permittivity of 18 to 24 by axis.", "Only the nearest neighbours are listed, so longer bonds may be left out.", "The remaining notes are on the crystal's structure and ground state.", "The gap in r²SCAN+rVV10 is typically 20 to 30% too narrow, by our tests.", "With spin–orbit coupling a gap in r²SCAN+rVV10 is usually too narrow, so it needn't be nearer the real one than the gap without."], "caution": "Some of these results are doubtful; see the notes after them.", "structure": {"cell": {"a": 9.525, "c": 7.39}, "sites": [["Tl", "9b", 0.128, 0.872, 0], ["Sb", "3a", 0, 0, 0.5694], ["S", "9b", 0.13, 0.87, 0.411]], "relaxed_in": "r²SCAN+rVV10", "starting_structure": "a calculated one from the Materials Project"}, "values": {"host_band_gap_eV": 1.93, "stable_charges": [1, -1], "transition_levels": [{"charges": "+1/-1", "above_valence_band_eV": 1.5, "below_conduction_band_eV": 0.43}], "formation_energy_with_fermi_level_at_valence_band_top_eV": {"+1": -0.6, "-1": 2.41}, "formation_energy_with_fermi_level_in_mid_gap_eV": 0.37, "growth_for_these_energies": {"favours_the_defect": "most", "chemical_potentials_from_elements_at_0_K_eV": {"F": -3.52, "S": -0.74}, "in_equilibrium_with": ["elemental Sb", "solid Tl₂S from the Materials Project", "solid Tl₂SbF₅ from the Materials Project"]}}, "ground_state": {"method": "r²SCAN+rVV10", "program": "our DFT code", "energy_above_hull_meV_per_atom": 0, "magnetic_order": "none"}, "notes_on_the_results": {"notes": ["Aligned by the mean electrostatic potential, HSE06's valence-band top lies 0.17 eV below r²SCAN+rVV10's, and its conduction-band bottom 0.18 eV above r²SCAN+rVV10's, whose gap is 1.58 eV with the supercell's settings. These values leave out spin–orbit coupling, which narrows the ground state's gap by 0.32 eV. Unless it is said below, a deep level stays put while those edges move, so its depth changes by that edge's shift.", "The level (+1/−1) takes more than one electron at once (negative U), and there the charge 0 lies 0.21 eV higher with its electron self-trapped (and its self-interaction taken out).", "At a charge of +1, it has 1 Sb at 2.04 Å, where S had 1 Sb at 2.44 Å, and lies 0.5 Å off the site. At a charge of −1, it has 3 Tl at 2.48 to 2.79 Å and 1 Sb at 2.66 Å, where S had 1 Sb at 2.44 Å, and lies 0.9 Å off the site, and one Sb atom has moved 0.8 Å towards the defect's site.", "The following capture's numbers are only for information, and aren't settled, since one of its two states is never stable. At a charge of 0 the defect can capture a hole from the valence-band top, which frees 1.71 eV. The atoms then move, by 12.2 amu^½ Å in mass-weighted distance, and give 0.83 eV to phonons, so the emission peaks at 0.88 eV. Of that relaxation, 0.10 eV is the correction for the cell's size, mostly for the ions' polarisation beyond it. The motion and its forces are only those within the cell. By the forces that set off that motion, the phonons' mean energy is 17 meV, and so the Huang–Rhys factor is 47. That makes the band 0.28 eV wide at half its height in the cold, and 0.50 eV at 300 K. The two states' parabolas cross 0.24 eV up, which is the classical barrier to capture without light. Any error in HSE06's gap passes into these energies. This capture is at the level (+1/0), 1.71 eV above the valence-band top and 0.22 eV below the conduction-band bottom. That isn't among the levels above, since the state at a charge of 0 misses being stable by 0.21 eV where it comes nearest. In that state the electron traps itself. 42% of its orbital is on one Sb, with 9% on one F and 14% in all on two S nearby. The Sb's bond to F, of 2.04 Å, lengthens by 0.54 Å, and its 2 bonds to S, of 2.40 Å, lengthen by 0.03 Å. The Sb moves 0.24 Å relative to those neighbours.", "With the Fermi level at the valence-band top, the formation energy is 1.31 eV at a charge of +3 and 1.11 eV at 0. By these runs those charges are never stable, and in a larger cell the defect may not keep +3.", "F₂ is taken as no richer than at 1000 K and 1 bar, and all else is at 0 K. With the Fermi level less than 0.60 eV above the valence-band top its energy is below zero, so it would form until it had pushed the Fermi level back."], "on_the_method": {"known_error": "Twenty donors' levels were 0.15 eV from measured ones on average, but the seven deeper than 0.1 eV were 0.4 off and the worst 1.4; formation energies were 0.5 eV off for Schottky and Frenkel pairs, nearly all in halides, and a like calculation of neutral oxygen vacancies was 0.8 eV off."}}, "run_times": {"this_property": ["Our DFT code, r²SCAN single point, 2 runs (7 atoms): 7 s (54 k-points) and 9 s (6×6×6 k-mesh) on 4 vCPUs (AMD EPYC).", "Our DFT code, r²SCAN single point with band energies, 3 runs (7 atoms, 54 k-points): from 7 s (bands at 12 k-points) to 13 s (bands at 62 k-points) on 4 vCPUs (AMD EPYC), summing to 32 s.", "Our DFT code, HSE06 single point with band energies (7 atoms, 54 k-points, bands at 2 k-points): 30 s on 16 vCPUs (AMD EPYC).", "Our DFT code, r²SCAN single point with band energies (7 atoms, 100 k-points, bands at 4 k-points): 7 s on 4 vCPUs (AMD EPYC).", "Our DFT code, r²SCAN DFPT Γ-point phonons, permittivity and Born charges with their ground state (7 atoms, 100 k-points, further k-points of its own for the field's response): 26 s on 16 vCPUs (AMD EPYC).", "pydefect, finite-size charge corrections, 20 runs: 2 to 3 s each on 4 vCPUs, summing to 42 s.", "Its runs, timed or not, include those on the perfect crystal, and any on an element, but not those behind its hull of competing phases."]}}